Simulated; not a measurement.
{"material": "β-Ga₂O₃/β-Al₁.₂₅Ga₀.₇₅O₃ on β-Al₀.₂₅Ga₁.₇₅O₃(001)", "family": "junctions of β-Ga₂O₃'s alloys", "design": {"substrate": "beta-Al0.25Ga1.75O3", "face": "001", "first": "beta-Ga2O3", "second": "beta-Al1.25Ga0.75O3"}, "junction": "β-Ga₂O₃/β-Al₁.₂₅Ga₀.₇₅O₃ on β-Al₀.₂₅Ga₁.₇₅O₃(001)", "structure": "β-gallia", "substrate": "β-Al₀.₂₅Ga₁.₇₅O₃", "face": "(001)", "method": {"program": "dft", "version": "0.2.0 for most permittivities and relaxations of superlattices", "settings": "PAW at 520 eV. Each layer is relaxed in r²SCAN as a strained bulk crystal. Its band edges are those of a dielectric-dependent hybrid, which is PBE0 with its share of exact exchange set once to the inverse of the layer's electronic permittivity in r²SCAN. r²SCAN adds the shifts from a finer k-mesh and from spin–orbit coupling. The potentials at the atoms of an r²SCAN superlattice line up the two layers, whose middles are held while the interfaces relax, and the barriers are the mean of its two interfaces'."}, "check_against_measurements": {"summary": "The barrier for electrons was compared with 10 measured junctions of β-(Al,Ga)₂O₃ on β-Ga₂O₃ (Bhuiyan et al., 2020, 2021 and 2023; Wakabayashi et al., 2018), each a valence offset from photoemission plus measured gaps, with up to 52% Al, which was rounded to eighths. Its mean error was 0.07 eV in a value and 0.12 eV in a change between two junctions, but nine of the ten come from one laboratory and are uncertain by 0.15 to 0.2 eV, and four are on (100), which isn't offered here since its calculated value depends by up to 0.2 eV on where the alloy's cell is cut. The barrier for holes, on which the type of alignment rests, failed its check, and the face's effect, alloys with In or more Al, other substrates and the gaps are unchecked.", "properties": {"barrier for electrons": {"bar": "met", "least_change_taken_as_resolved": "0.2 eV"}}, "failed": {"barrier for holes": "an error in a change of 0.133 eV, against a bar of 0.06 and 0.125 for predicting no change"}}, "warnings": "An alloy is one small ordered cell, the interfaces are undoped, and the atoms don't vibrate. Whether a layer could be grown, or would relax its strain, separate or take another structure, is untested.", "definitions": "The barrier for electrons is the second layer's conduction edge less the first's, and that for holes is the first's valence edge less the second's. Of the four methods, the last is the result, and the only one that the check against measurements speaks of. The substrate only sets the lattice in the plane. Strain is positive under tension, against a lattice that in an alloy is interpolated linearly between calculated ones.", "barriers_from_the_first_layer_into_the_second_eV": {"r²SCAN": {"electrons": 1.015, "holes": -0.123}, "HSE06": {"electrons": 0.951, "holes": -0.086}, "dielectric-dependent hybrid": {"electrons": 1.11, "holes": 0.194}, "that hybrid with spin–orbit coupling": {"electrons": 1.11, "holes": 0.194}}, "calculated_alignment": "straddling (type I)", "layers": [{"material": "β-Ga₂O₃", "is_an_ordered_model_of_an_alloy": false, "strains_along_the_cell_vectors_in_the_plane_percent": [-0.46, -0.53], "principal_strains_in_the_plane_percent": [-0.53, -0.46], "strain_along_the_growth_percent": 0.3, "mean_bonds_A": {"Ga–O": 1.993, "Ga–O in tetrahedra": 1.842}, "electronic_permittivity_r2scan": 3.77, "share_of_exact_exchange": 0.266, "orbitals_of_the_edges_r2scan": {"valence": {"O 2p": 0.986, "Ga 3d": 0.007}, "conduction": {"O 2s": 0.32, "O 2p": 0.009, "Ga 4s": 0.657, "Ga 4p": 0.013}}, "gap_eV": {"r²SCAN": 3.073, "HSE06": 4.221, "dielectric-dependent hybrid": 5.102, "that hybrid with spin–orbit coupling": 5.102}, "structure_before_relaxing_A": {"symbols": ["O", "O", "O", "O", "O", "O", "O", "O", "O", "O", "O", "O", "Ga", "Ga", "Ga", "Ga", "Ga", "Ga", "Ga", "Ga"], "cell": [[12.198, 0.0, 0.0], [0.0, 3.023, 0.0], [-1.390733, 0.0, 5.657787]], "positions": [[1.859689, 0.0, 0.622357], [7.958689, 1.5115, 0.622357], [5.69279, 0.0, 1.454051], [11.79179, 1.5115, 1.454051], [9.479996, 0.0, 2.472453], [3.380996, 1.5115, 2.472453], [1.327271, 0.0, 3.185334], [7.426271, 1.5115, 3.185334], [5.114478, 0.0, 4.203736], [-0.984522, 1.5115, 4.203736], [8.947578, 0.0, 5.03543], [2.848578, 1.5115, 5.03543], [7.61399, 0.0, 1.776545], [1.51499, 1.5115, 1.776545], [3.193277, 0.0, 3.881242], [9.292277, 1.5115, 3.881242], [10.81508, 0.0, 1.159846], [4.71608, 1.5115, 1.159846], [-0.007813, 0.0, 4.49794], [6.091187, 1.5115, 4.49794]]}, "structure_after_relaxing_A": {"symbols": ["O", "O", "O", "O", "O", "O", "O", "O", "O", "O", "O", "O", "Ga", "Ga", "Ga", "Ga", "Ga", "Ga", "Ga", "Ga"], "cell": [[12.198, 0.0, 0.0], [0.0, 3.023, 0.0], [-1.383709, 0.0, 5.658251]], "positions": [[1.865232, 0.0, 0.620573], [7.964232, 1.5115, 0.620573], [5.696855, 0.0, 1.444126], [11.795855, 1.5115, 1.444126], [9.482894, 0.0, 2.473753], [3.383894, 1.5115, 2.473753], [1.331397, 0.0, 3.184498], [7.430397, 1.5115, 3.184498], [5.117436, 0.0, 4.214125], [-0.981564, 1.5115, 4.214125], [8.949059, 0.0, 5.037678], [2.850059, 1.5115, 5.037678], [7.598439, 0.0, 1.782496], [1.499439, 1.5115, 1.782496], [3.215851, 0.0, 3.875755], [9.314851, 1.5115, 3.875755], [10.798772, 0.0, 1.152471], [4.699772, 1.5115, 1.152471], [0.015518, 0.0, 4.50578], [6.114518, 1.5115, 4.50578]]}}, {"material": "β-Al₁.₂₅Ga₀.₇₅O₃", "is_an_ordered_model_of_an_alloy": true, "strains_along_the_cell_vectors_in_the_plane_percent": [1.86, 2.2], "principal_strains_in_the_plane_percent": [1.86, 2.2], "strain_along_the_growth_percent": -1.1, "mean_bonds_A": {"Al–O": 1.952, "Al–O in tetrahedra": 1.796, "Ga–O in tetrahedra": 1.849}, "electronic_permittivity_r2scan": 3.27, "share_of_exact_exchange": 0.306, "orbitals_of_the_edges_r2scan": {"valence": {"O 2p": 0.98, "Al 3p": 0.006, "Ga 4p": 0.007}, "conduction": {"O 2s": 0.305, "O 2p": 0.062, "Al 3s": 0.247, "Ga 4s": 0.377}}, "gap_eV": {"r²SCAN": 3.965, "HSE06": 5.086, "dielectric-dependent hybrid": 6.406, "that hybrid with spin–orbit coupling": 6.407}, "structure_before_relaxing_A": {"symbols": ["O", "O", "O", "O", "O", "O", "O", "O", "O", "O", "O", "O", "Al", "Al", "Al", "Al", "Al", "Ga", "Ga", "Ga"], "cell": [[12.198, 0.0, 0.0], [0.0, 3.023, 0.0], [-1.356136, 0.0, 5.455792]], "positions": [[1.863495, 0.0, 0.600137], [7.962495, 1.5115, 0.600137], [5.701681, 0.0, 1.402139], [11.800681, 1.5115, 1.402139], [9.495115, 0.0, 2.384181], [3.396115, 1.5115, 2.384181], [1.34675, 0.0, 3.071611], [7.44575, 1.5115, 3.071611], [5.140183, 0.0, 4.053654], [-0.958817, 1.5115, 4.053654], [8.978369, 0.0, 4.855655], [2.879369, 1.5115, 4.855655], [7.624853, 0.0, 1.713119], [1.525853, 1.5115, 1.713119], [3.217011, 0.0, 3.742673], [9.316011, 1.5115, 3.742673], [10.822172, 0.0, 1.118437], [4.723172, 1.5115, 1.118437], [0.019692, 0.0, 4.337355], [6.118692, 1.5115, 4.337355]]}, "structure_after_relaxing_A": {"symbols": ["O", "O", "O", "O", "O", "O", "O", "O", "O", "O", "O", "O", "Al", "Al", "Al", "Al", "Al", "Ga", "Ga", "Ga"], "cell": [[12.198, 0.0, 0.0], [0.0, 3.023, 0.0], [-1.424619, 0.0, 5.461456]], "positions": [[1.760746, 0.0, 0.641743], [7.90791, 1.5115, 0.625101], [5.767199, 0.0, 1.435273], [11.769643, 1.5115, 1.413314], [9.472149, 0.0, 2.343993], [3.313379, 1.5115, 2.370609], [1.329025, 0.0, 3.079949], [7.474878, 1.5115, 3.093376], [5.020346, 0.0, 4.022249], [-1.068435, 1.5115, 4.027453], [9.02043, 0.0, 4.876323], [2.867001, 1.5115, 4.829412], [7.634719, 0.0, 1.724742], [1.457033, 1.5115, 1.728372], [3.165473, 0.0, 3.724419], [9.287171, 1.5115, 3.753422], [10.83909, 0.0, 1.141029], [4.740585, 1.5115, 1.143721], [-0.067182, 0.0, 4.326753], [6.042652, 1.5115, 4.313305]]}}], "superlattice": {"thicknesses_A": {"β-Al₁.₂₅Ga₀.₇₅O₃": 13.7, "β-Ga₂O₃": 14.1}, "atoms_held": [1, 4, 7, 10, 13, 16, 19, 21, 23, 25, 26, 28, 31, 34, 37, 39, 41, 44, 46, 48, 51, 53, 54, 56, 58, 60, 63, 66, 69, 72, 75, 78, 80, 82, 85, 88, 91, 93, 95, 98], "structure_before_relaxing_A": {"symbols": ["O", "O", "O", "O", "O", "O", "O", "O", "O", "O", "O", "O", "O", "O", "O", "O", "O", "O", "O", "O", "O", "O", "O", "O", "O", "O", "O", "O", "O", "O", "Al", "Al", "Al", "Al", "Al", "Al", "Al", "Al", "Al", "Al", "Al", "Al", "Al", "Ga", "Ga", "Ga", "Ga", "Ga", "Ga", "Ga", "O", "O", "O", "O", "O", "O", "O", "O", "O", "O", "O", "O", "O", "O", "O", "O", "O", "O", "O", "O", "O", "O", "O", "O", "O", "O", "O", "O", "O", "O", "Ga", "Ga", "Ga", "Ga", "Ga", "Ga", "Ga", "Ga", "Ga", "Ga", "Ga", "Ga", "Ga", "Ga", "Ga", "Ga", "Ga", "Ga", "Ga", "Ga"], "cell": [[12.198, 0.0, 0.0], [0.0, 3.023, 0.0], [5.17718, 0.0, 27.799268]], "positions": [[1.760746, 0.0, 0.641743], [12.534127, 0.0, 6.103199], [11.109508, 0.0, 11.564655], [7.90791, 1.5115, 0.625101], [6.483291, 1.5115, 6.086557], [5.058672, 1.5115, 11.548013], [5.767199, 0.0, 1.435273], [4.34258, 0.0, 6.896729], [2.917961, 0.0, 12.358185], [11.769643, 1.5115, 1.413314], [10.345024, 1.5115, 6.87477], [8.920405, 1.5115, 12.336226], [9.472149, 0.0, 2.343993], [8.04753, 0.0, 7.805449], [6.622911, 0.0, 13.266905], [3.313379, 1.5115, 2.370609], [1.88876, 1.5115, 7.832065], [12.662141, 1.5115, 13.293521], [1.329025, 0.0, 3.079949], [12.102406, 0.0, 8.541405], [7.474878, 1.5115, 3.093376], [6.050259, 1.5115, 8.554832], [5.020346, 0.0, 4.022249], [3.595727, 0.0, 9.483705], [11.129565, 1.5115, 4.027453], [9.704946, 1.5115, 9.488909], [9.02043, 0.0, 4.876323], [7.595811, 0.0, 10.337779], [2.867001, 1.5115, 4.829412], [13.640382, 1.5115, 10.290868], [7.634719, 0.0, 1.724742], [6.2101, 0.0, 7.186198], [4.785481, 0.0, 12.647654], [1.457033, 1.5115, 1.728372], [12.230414, 1.5115, 7.189828], [10.805795, 1.5115, 12.651284], [3.165473, 0.0, 3.724419], [1.740854, 0.0, 9.185875], [9.287171, 1.5115, 3.753422], [7.862552, 1.5115, 9.214878], [10.83909, 0.0, 1.141029], [9.414471, 0.0, 6.602485], [7.989852, 0.0, 12.063941], [4.740585, 1.5115, 1.143721], [3.315966, 1.5115, 6.605177], [14.089347, 1.5115, 12.066633], [12.130818, 0.0, 4.326753], [10.706199, 0.0, 9.788209], [6.042652, 1.5115, 4.313305], [4.618033, 1.5115, 9.774761], [9.80983, 0.0, 17.103339], [8.426121, 0.0, 22.76159], [3.71083, 1.5115, 17.103339], [14.525121, 1.5115, 22.76159], [13.641453, 0.0, 17.926892], [12.257744, 0.0, 23.585142], [7.542453, 1.5115, 17.926892], [6.158744, 1.5115, 23.585142], [5.229492, 0.0, 18.956518], [16.043783, 0.0, 24.61477], [11.328492, 1.5115, 18.956518], [9.944783, 1.5115, 24.61477], [10.659704, 0.0, 14.009012], [9.275995, 0.0, 19.667264], [7.892286, 0.0, 25.325514], [4.560704, 1.5115, 14.009012], [15.374995, 1.5115, 19.667264], [13.991286, 1.5115, 25.325514], [14.445743, 0.0, 15.038639], [13.062034, 0.0, 20.69689], [11.678325, 0.0, 26.355142], [8.346743, 1.5115, 15.038639], [6.963034, 1.5115, 20.69689], [5.579325, 1.5115, 26.355142], [6.079366, 0.0, 15.862192], [4.695657, 0.0, 21.520444], [15.509948, 0.0, 27.178695], [12.178366, 1.5115, 15.862192], [10.794657, 1.5115, 21.520444], [9.410948, 1.5115, 27.178695], [15.543037, 0.0, 18.265262], [14.159328, 0.0, 23.923513], [9.444037, 1.5115, 18.265262], [8.060328, 1.5115, 23.923513], [12.544158, 0.0, 14.70027], [11.160449, 0.0, 20.35852], [9.77674, 0.0, 26.016772], [6.445158, 1.5115, 14.70027], [5.061449, 1.5115, 20.35852], [15.87574, 1.5115, 26.016772], [6.54537, 0.0, 17.635237], [5.161661, 0.0, 23.293487], [12.64437, 1.5115, 17.635237], [11.260661, 1.5115, 23.293487], [9.343825, 0.0, 15.330294], [7.960116, 0.0, 20.988546], [6.576407, 0.0, 26.646797], [3.244825, 1.5115, 15.330294], [14.059116, 1.5115, 20.988546], [12.675407, 1.5115, 26.646797]]}, "structure_after_relaxing_A": {"symbols": ["O", "O", "O", "O", "O", "O", "O", "O", "O", "O", "O", "O", "O", "O", "O", "O", "O", "O", "O", "O", "O", "O", "O", "O", "O", "O", "O", "O", "O", "O", "Al", "Al", "Al", "Al", "Al", "Al", "Al", "Al", "Al", "Al", "Al", "Al", "Al", "Ga", "Ga", "Ga", "Ga", "Ga", "Ga", "Ga", "O", "O", "O", "O", "O", "O", "O", "O", "O", "O", "O", "O", "O", "O", "O", "O", "O", "O", "O", "O", "O", "O", "O", "O", "O", "O", "O", "O", "O", "O", "Ga", "Ga", "Ga", "Ga", "Ga", "Ga", "Ga", "Ga", "Ga", "Ga", "Ga", "Ga", "Ga", "Ga", "Ga", "Ga", "Ga", "Ga", "Ga", "Ga"], "cell": [[12.198, 0.0, 0.0], [0.0, 3.023, 0.0], [5.17718, 0.0, 27.799268]], "positions": [[1.756212, 0.0, 0.622045], [12.534127, 0.0, 6.103199], [11.096602, 0.0, 11.575183], [7.911992, 1.5115, 0.623828], [6.483291, 1.5115, 6.086557], [5.040923, 1.5115, 11.547942], [5.767964, 0.0, 1.421065], [4.34258, 0.0, 6.896729], [2.896051, 0.0, 12.370481], [11.768605, 1.5115, 1.402995], [10.345024, 1.5115, 6.87477], [8.9092, 1.5115, 12.353351], [9.471969, 0.0, 2.350076], [8.04753, 0.0, 7.805449], [6.622416, 0.0, 13.24234], [3.311109, 1.5115, 2.367145], [1.88876, 1.5115, 7.832065], [12.660087, 1.5115, 13.291518], [1.325879, 0.0, 3.071303], [12.102406, 0.0, 8.541405], [7.472756, 1.5115, 3.090983], [6.050259, 1.5115, 8.554832], [5.019913, 0.0, 4.016799], [3.595727, 0.0, 9.483705], [11.129676, 1.5115, 4.025547], [9.704946, 1.5115, 9.488909], [9.02043, 0.0, 4.876323], [7.598704, 0.0, 10.336396], [2.867001, 1.5115, 4.829412], [13.637493, 1.5115, 10.289733], [7.636617, 0.0, 1.719391], [6.2101, 0.0, 7.186198], [4.758376, 0.0, 12.648045], [1.457608, 1.5115, 1.709546], [12.230414, 1.5115, 7.189828], [10.789656, 1.5115, 12.670058], [3.16124, 0.0, 3.720674], [1.740854, 0.0, 9.185875], [9.285838, 1.5115, 3.7536], [7.862552, 1.5115, 9.214878], [10.837063, 0.0, 1.148978], [9.414471, 0.0, 6.602485], [7.997343, 0.0, 12.059857], [4.739328, 1.5115, 1.143326], [3.315966, 1.5115, 6.605177], [14.08275, 1.5115, 12.066323], [12.130818, 0.0, 4.326753], [10.707977, 0.0, 9.793907], [6.042652, 1.5115, 4.313305], [4.617196, 1.5115, 9.772837], [9.818141, 0.0, 17.109532], [8.426121, 0.0, 22.76159], [3.715919, 1.5115, 17.100045], [14.525121, 1.5115, 22.76159], [13.641453, 0.0, 17.926892], [12.263072, 0.0, 23.585568], [7.542453, 1.5115, 17.926892], [6.162646, 1.5115, 23.571201], [5.229492, 0.0, 18.956518], [16.042494, 0.0, 24.620391], [11.328492, 1.5115, 18.956518], [9.942436, 1.5115, 24.610254], [10.638898, 0.0, 14.003655], [9.275995, 0.0, 19.667264], [7.895909, 0.0, 25.324322], [4.582559, 1.5115, 13.993519], [15.374995, 1.5115, 19.667264], [14.00207, 1.5115, 25.346774], [14.446484, 0.0, 15.047065], [13.062034, 0.0, 20.69689], [11.673385, 0.0, 26.335353], [8.343909, 1.5115, 15.06252], [6.963034, 1.5115, 20.69689], [5.58398, 1.5115, 26.31137], [6.087224, 0.0, 15.84885], [4.695657, 0.0, 21.520444], [15.569258, 0.0, 27.237162], [12.171654, 1.5115, 15.863096], [10.794657, 1.5115, 21.520444], [9.415189, 1.5115, 27.179543], [15.543037, 0.0, 18.265262], [14.169954, 0.0, 23.92843], [9.444037, 1.5115, 18.265262], [8.059271, 1.5115, 23.919797], [12.537442, 0.0, 14.702521], [11.160449, 0.0, 20.35852], [9.774636, 0.0, 26.010213], [6.454838, 1.5115, 14.685608], [5.061449, 1.5115, 20.35852], [15.876053, 1.5115, 26.046502], [6.543288, 0.0, 17.62957], [5.161661, 0.0, 23.293487], [12.644341, 1.5115, 17.637206], [11.260661, 1.5115, 23.293487], [9.344645, 0.0, 15.344927], [7.960116, 0.0, 20.988546], [6.565247, 0.0, 26.628526], [3.261935, 1.5115, 15.323188], [14.059116, 1.5115, 20.988546], [12.664072, 1.5115, 26.643964]]}}, "run_times": ["r²SCAN relaxation of a strained layer in the DFT code, 2 runs (20 atoms): 18 to 33 s each on 16 vCPUs (AMD EPYC).", "r²SCAN bands and permittivity of a strained layer in the DFT code, 2 runs (20 atoms): 58 to 74 s each on 16 vCPUs (AMD EPYC).", "r²SCAN, HSE06, dielectric-dependent hybrid and spin–orbit levels of a strained layer in the DFT code, 2 runs (20 atoms): 90 s each on 16 vCPUs (AMD EPYC).", "r²SCAN relaxation of the superlattice (100 atoms): 96 s on 16 vCPUs (AMD EPYC)."]}